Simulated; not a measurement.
{"formula": "NiCo2F6", "space_group": "P4_2/mnm", "property": "effective masses", "method": {"name": "r²SCAN+U without spin–orbit coupling or phonons, as the bare bands' conductivity masses, averaged over each edge's carriers at 300 K", "program": "The DFT code and BoltzTraP2 26.3.1"}, "notes": ["A carrier's mass is the harmonic mean over directions.", "The distance to the next band is the least at one k-point, among the states within 0.1 eV of the edge.", "The moments are held in their order, which a real crystal may have lost at 300 K. Another order, even of nearly the same energy, can halve or double a heavy mass.", "Values are capped at 50 mₑ. A heavier mass is only rough, and the interpolation's noise can make it far too light.", "These masses can depend strongly on the U, and with the same U two codes differed by a quarter in one of our tests. Real carriers in such a crystal may hop as small polarons, which are left out.", "The remaining notes are on the crystal's structure and ground state.", "In our tests on five chlorides and bromides, the gap in r²SCAN with a U was up to 1.5 eV too narrow. We have tested no fluoride, whose gap may be several eV too narrow.", "r²SCAN+U can choose the wrong magnetic order, or give one to a crystal that really has none."], "caution": "Some of these results are doubtful; see the notes after them.", "values": {"electron_mass_mₑ": "over 50", "electron_masses_by_direction_mₑ": {"in the ab plane": "over 50", "along c": "over 50"}, "electron_density_of_states_mass_mₑ": 38, "effective_density_of_conduction_states_at_300_K_per_cm3": 5.9e+21, "conduction_bottom_at": "M", "distance_to_the_next_conduction_band_of_its_spin_eV": 0.1, "hole_mass_mₑ": 18, "hole_masses_by_direction_mₑ": {"in the ab plane": 15, "along c": 33}, "hole_density_of_states_mass_mₑ": 18, "effective_density_of_valence_states_at_300_K_per_cm3": 1.9e+21, "valence_top_at": "Z", "distance_to_the_next_valence_band_of_its_spin_eV": 0.0}, "structure": {"cell": {"a": 4.683, "c": 9.443}, "sites": [["Ni", "2a", 0, 0, 0], ["Co", "4e", 0, 0, 0.3336], ["F", "4f", 0.3018, 0.3018, 0], ["F", "8j", 0.3048, 0.3048, 0.3359]], "relaxed_in": "r²SCAN+U (U = 2.4 eV on Ni and 2.3 eV on Co)", "starting_structure": "a calculated one from the Alexandria database"}, "ground_state": {"method": "r²SCAN+U", "program": "dft", "energy_above_hull_meV_per_atom": 0, "magnetic_order": "antiferromagnetic"}, "notes_on_the_results": {"notes": ["Electrons, whose edge lies at M: 140 mₑ in the ab plane and 12000 along c, with a harmonic mean of 210. Their density-of-states mass, with all bands and valleys, is 38.2 mₑ. At the edge's own wavevector, the next band of its spin lies 0.13 eV higher. Among the states within 0.1 eV of the edge, that vertical distance falls to about 0.10 eV."], "on_the_method": {"known_error": "We have no test on magnets or on bands as narrow as its electrons' and holes', whose masses depend strongly on the functional and the U, and whose real carriers often hop as small polarons."}}, "run_times": {"this_property": ["r²SCAN+U single point with band energies, 5 runs (18 atoms, 192 k-points, spin-polarised): from 13 s (bands at 2 k-points) to 49 s (bands at 320 k-points) on 16 vCPUs (AMD EPYC), summing to 2.8 min.", "BoltzTraP2, band interpolation and Boltzmann transport (18 atoms, 18 bands, 314 irreducible k-points): 8 s on 4 vCPUs (AMD EPYC).", "Together these used 45 vCPU-minutes."]}}